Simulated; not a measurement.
{"formula": "Ca2Mg2GeSi", "space_group": "P4mm", "property": "piezoelectric response", "method": {"name": "r²SCAN, from the Berry phases and stresses of strained cells, the Born charges and the vibrations at Γ, at 0 K", "program": "dft", "known_error": "In our tests of r²SCAN on three crystals like wurtzite, d₃₃ was 2 to 20% from the measured one, and a soft crystal's coefficients, or those whose electrons' and atoms' parts largely cancel, can be much further off."}, "notes": ["The coefficients are the independent ones of one domain, in Voigt's notation, with x along a and y in the plane of a and b. e is for a held strain, and d for a free crystal. Both change sign in the inverted crystal."], "caution": "Some of these results are doubtful; see the notes after them.", "structure": {"cell": {"a": 4.391, "c": 7.295}, "sites": [["Ca", "1a", 0, 0, 0], ["Ca", "1b", 0.5, 0.5, 0.3086], ["Mg", "2c", 0.5, 0, 0.6554], ["Ge", "1a", 0, 0, 0.4214], ["Si", "1b", 0.5, 0.5, 0.8853]], "relaxed_in": "r²SCAN", "starting_structure": "a calculated one from the Open Quantum Materials Database"}, "values": {"largest_longitudinal_e_C_per_m2": 0.02, "largest_longitudinal_d_pC_per_N": 0.2, "largest_shear_d_pC_per_N": 0.2, "size_of_hydrostatic_d_pC_per_N": 0.1, "largest_longitudinal_g_mV_m_per_N": 1.1, "largest_thickness_coupling_k2_percent": 0.0, "largest_shear_thickness_coupling_k2_percent": 0.0, "largest_clamped_film_e31f_C_per_m2": 0.01, "largest_harvesting_figure_GPa": 0.0, "e_C_per_m2": {"e15": 0.0, "e31": 0.0, "e33": 0.02}, "d_pC_per_N": {"d15": 0.0, "d31": 0.0, "d33": 0.2}, "elastic_constants_GPa": {"C11": 115, "C12": 7.4, "C13": 30.5, "C33": 92.3, "C44": 40.2, "C66": 36.8}}, "ground_state": {"method": "r²SCAN", "program": "dft", "energy_above_hull_meV_per_atom": 24, "magnetic_order": "none"}, "repeats": [{"of": "piezoelectricity", "report": ["Piezoelectricity: no result. The Born charges aren't repeated from Berry phases across so small a gap."]}], "notes_on_the_results": {"notes": ["The longitudinal e is largest in size along c, at +0.02 C/m². Of that, +0.01 comes from the electrons with the atoms held, and +0.01 from the atoms' shifts.", "A plate's most nearly longitudinal thickness vibration has a coupling k² of under 0.1%, however the plate is cut. A shear thickness vibration's k² is under 0.1% in any cut.", "In a film that its substrate holds in the plane, the transverse coefficient e₃₁,f, which is the charge on its faces for a stretch in the plane, is up to 0.01 C/m² in size, with the film's normal along (x, y, z) = (0.83, 0.00, 0.56). The harvesting figure e₃₁,f²/ε is under 0.1 GPa.", "In size, the largest longitudinal d is 0.2 pC/N, along c. The largest voltage coefficient g of a plate with electrodes on its faces, which is d over the free crystal's permittivity, both along its normal, is 1.1 mV m/N, along c. The largest shear coefficient of any cut is 0.2 pC/N in size, with the field along any direction 36° from c, and the shear in a plane that contains the field. The hydrostatic coefficient, which is the polarisation that an equal pressure on all sides gives, is 0.1 pC/N in size. For a field along the polar axis, in whichever sense gives the larger result, the least of the three principal strain coefficients is 0.0 pC/N. That is no further from zero than its error of 0.8 pC/N, so its sign isn't settled.", "No total e here reaches 0.1 C/m², and two programs' values can differ by 0.02 C/m², so e and the figures that follow from it are rough.", "The remaining notes are on the crystal's structure and ground state.", "In r²SCAN, a gap as narrow as this crystal's is often half the real one, or less."]}, "run_times": {"this_property": ["r²SCAN DFPT Γ-point phonons, permittivity and Born charges with their ground state (6 atoms, 294 k-points, further k-points of its own for the field's response): 98 s on 16 vCPUs (AMD EPYC).", "r²SCAN single point with Berry-phase polarisation, 3 runs (6 atoms, 847 k-points): 21 to 33 s each on 4 vCPUs (AMD EPYC), summing to 85 s.", "r²SCAN single point with Berry-phase polarisation, 2 runs (6 atoms, 847 k-points): 13 to 16 s each on 16 vCPUs (AMD EPYC).", "Together these used 40 vCPU-minutes."]}}